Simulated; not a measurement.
{"formula": "Y2CSe", "space_group": "P6_3/mmc", "property": "Bader charges", "method": {"name": "r²SCAN, with Bader's analysis of the density", "program": "our DFT code", "known_error": "In our tests on over 100 crystals, our DFT code's and VASP's mean charges of an element differed by 0.01 e in the median, and by about 0.3 e at most, in perchlorates, where our DFT code's match a calculation with all the electrons."}, "notes": ["A Bader charge is not an oxidation state: in a salt it's usually smaller, and in an alloy it also counts how the atoms share the space.", "Our own script averages the atoms' charges, and gives any maximum of the density on a bond between two like atoms of a non-metal or metalloid to those atoms."], "caution": "The crystal's structure or ground state is in some doubt; see the notes after the results.", "structure": {"cell": {"a": 3.766, "c": 13.25}, "sites": [["Y", "4f", "1/3", "2/3", 0.6003], ["C", "2a", 0, 0, 0], ["Se", "2c", "1/3", "2/3", 0.25]], "relaxed_in": "r²SCAN", "starting_structure": "a calculated one from the Open Quantum Materials Database"}, "values": {"mean_charges_e": {"Y": 1.86, "C": -2.3, "Se": -1.41}, "mean_basin_volumes_Å3": {"Y": 14.7, "C": 21.7, "Se": 30.3}}, "ground_state": {"method": "r²SCAN", "program": "our DFT code", "energy_above_hull_meV_per_atom": 12, "magnetic_order": "none"}, "notes_on_the_results": {"notes": ["The remaining notes are on the crystal's structure and ground state.", "The crystal lies 12 meV per atom above another structure of this formula, one from Alexandria in space group R-3m.", "In r²SCAN, a gap as narrow as this crystal's is often half the real one, or less."]}, "run_times": {"this_property": ["Our DFT code, r²SCAN single point with Bader charges (8 atoms, 300 k-points): 10 s on 4 vCPUs (AMD EPYC)."]}}